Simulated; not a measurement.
{"formula": "TiNb2O7", "space_group": "Cm", "property": "infrared spectrum", "method": {"name": "r²SCAN, from the harmonic vibrations at Γ and the Born charges", "program": "dft", "known_error": "In our tests of r²SCAN on 200 measured infrared and Raman lines of 41 crystals, half of the frequencies were within 1.6% and nine in ten within 7%, soft ones worst, but no intensity was compared with a measurement."}, "notes": ["By symmetry, the optical modes are 58A′ + 29A″, seen in both Raman and infrared spectra.", "Only a few kinds of bond are examined in naming a mode's motion, so it may also stretch others.", "The lines are at their harmonic, transverse frequencies, and a negative one is imaginary. Stability away from Γ wasn't calculated. Intensities are areas, averaged over directions and for a mole of the formula as it's written. A relative one has the largest as 100. Brackets give the direction of the field that is absorbed. Only the main shares of the kinetic energy are given.", "The remaining notes are on the crystal's structure and ground state.", "The gap in r²SCAN is typically 20 to 30% too narrow, by our tests."], "caution": "Some of these results are doubtful; see the notes after them.", "values": {"infrared_active_lines": 87, "strongest_line_cm-1": null, "as_calculated_for_the_unstable_structure": {"strongest_line_cm-1": 767, "its_intensity_km_per_mol": 2762, "total_intensity_km_per_mol": 24387, "highest_polar_longitudinal_frequency_cm-1": 1037, "lines": [{"frequency_cm-1": -133, "symmetry": "A″ (∥ b)", "relative_intensity": 25, "raman_active": true, "kinetic_energy": "Nb 77%, O 23%", "motion": "stretches Nb–O"}, {"frequency_cm-1": 53, "symmetry": "A″ (∥ b)", "relative_intensity": 0, "raman_active": true, "kinetic_energy": "Nb 66%, O 26%"}, {"frequency_cm-1": 66, "symmetry": "A′ (⊥ b)", "relative_intensity": 0, "raman_active": true, "kinetic_energy": "Nb 73%, O 18%"}, {"frequency_cm-1": 88, "symmetry": "A″ (∥ b)", "relative_intensity": 0, "raman_active": true, "kinetic_energy": "Nb 71%, Ti 16%"}, {"frequency_cm-1": 89, "symmetry": "A′ (⊥ b)", "relative_intensity": 2, "raman_active": true, "kinetic_energy": "Nb 77%"}, {"frequency_cm-1": 97, "symmetry": "A′ (⊥ b)", "relative_intensity": 2, "raman_active": true, "kinetic_energy": "Nb 56%, O 29%, Ti 15%"}, {"frequency_cm-1": 101, "symmetry": "A″ (∥ b)", "relative_intensity": 0, "raman_active": true, "kinetic_energy": "Nb 59%, O 37%"}, {"frequency_cm-1": 109, "symmetry": "A″ (∥ b)", "relative_intensity": 0, "raman_active": true, "kinetic_energy": "Nb 59%, Ti 22%, O 19%"}, {"frequency_cm-1": 110, "symmetry": "A′ (⊥ b)", "relative_intensity": 2, "raman_active": true, "kinetic_energy": "Nb 49%, Ti 30%, O 21%"}, {"frequency_cm-1": 124, "symmetry": "A″ (∥ b)", "relative_intensity": 0, "raman_active": true, "kinetic_energy": "Nb 93%"}, {"frequency_cm-1": 128, "symmetry": "A′ (⊥ b)", "relative_intensity": 4, "raman_active": true, "kinetic_energy": "O 77%, Nb 15%"}, {"frequency_cm-1": 131, "symmetry": "A′ (⊥ b)", "relative_intensity": 2, "raman_active": true, "kinetic_energy": "O 78%, Nb 16%"}, {"frequency_cm-1": 133, "symmetry": "A′ (⊥ b)", "relative_intensity": 14, "raman_active": true, "kinetic_energy": "O 84%"}, {"frequency_cm-1": 134, "symmetry": "A″ (∥ b)", "relative_intensity": 1, "raman_active": true, "kinetic_energy": "Ti 37%, Nb 34%, O 29%"}, {"frequency_cm-1": 154, "symmetry": "A′ (⊥ b)", "relative_intensity": 13, "raman_active": true, "kinetic_energy": "O 78%, Nb 19%"}, {"frequency_cm-1": 164, "symmetry": "A″ (∥ b)", "relative_intensity": 7, "raman_active": true, "kinetic_energy": "Ti 61%, O 24%"}, {"frequency_cm-1": 171, "symmetry": "A′ (⊥ b)", "relative_intensity": 3, "raman_active": true, "kinetic_energy": "O 71%, Nb 25%"}, {"frequency_cm-1": 173, "symmetry": "A″ (∥ b)", "relative_intensity": 18, "raman_active": true, "kinetic_energy": "Ti 41%, O 36%, Nb 23%"}, {"frequency_cm-1": 176, "symmetry": "A′ (⊥ b)", "relative_intensity": 41, "raman_active": true, "kinetic_energy": "O 70%, Nb 25%"}, {"frequency_cm-1": 179, "symmetry": "A′ (⊥ b)", "relative_intensity": 53, "raman_active": true, "kinetic_energy": "O 85%"}, {"frequency_cm-1": 192, "symmetry": "A″ (∥ b)", "relative_intensity": 3, "raman_active": true, "kinetic_energy": "O 83%"}, {"frequency_cm-1": 204, "symmetry": "A′ (⊥ b)", "relative_intensity": 4, "raman_active": true, "kinetic_energy": "O 60%, Nb 32%"}, {"frequency_cm-1": 205, "symmetry": "A″ (∥ b)", "relative_intensity": 0, "raman_active": true, "kinetic_energy": "O 88%"}, {"frequency_cm-1": 217, "symmetry": "A′ (⊥ b)", "relative_intensity": 18, "raman_active": true, "kinetic_energy": "Nb 49%, O 40%"}, {"frequency_cm-1": 223, "symmetry": "A″ (∥ b)", "relative_intensity": 34, "raman_active": true, "kinetic_energy": "O 74%, Ti 22%"}, {"frequency_cm-1": 226, "symmetry": "A″ (∥ b)", "relative_intensity": 0, "raman_active": true, "kinetic_energy": "O 91%"}, {"frequency_cm-1": 230, "symmetry": "A′ (⊥ b)", "relative_intensity": 27, "raman_active": true, "kinetic_energy": "O 67%, Nb 27%"}, {"frequency_cm-1": 236, "symmetry": "A′ (⊥ b)", "relative_intensity": 4, "raman_active": true, "kinetic_energy": "O 60%, Nb 30%"}, {"frequency_cm-1": 238, "symmetry": "A″ (∥ b)", "relative_intensity": 31, "raman_active": true, "kinetic_energy": "O 85%"}, {"frequency_cm-1": 241, "symmetry": "A′ (⊥ b)", "relative_intensity": 0, "raman_active": true, "kinetic_energy": "O 70%, Nb 22%"}, {"frequency_cm-1": 242, "symmetry": "A″ (∥ b)", "relative_intensity": 3, "raman_active": true, "kinetic_energy": "O 95%"}, {"frequency_cm-1": 250, "symmetry": "A′ (⊥ b)", "relative_intensity": 0, "raman_active": true, "kinetic_energy": "O 61%, Nb 29%"}, {"frequency_cm-1": 259, "symmetry": "A″ (∥ b)", "relative_intensity": 0, "raman_active": true, "kinetic_energy": "O 93%"}, {"frequency_cm-1": 261, "symmetry": "A′ (⊥ b)", "relative_intensity": 0, "raman_active": true, "kinetic_energy": "O 82%"}, {"frequency_cm-1": 265, "symmetry": "A′ (⊥ b)", "relative_intensity": 7, "raman_active": true, "kinetic_energy": "O 88%"}, {"frequency_cm-1": 267, "symmetry": "A″ (∥ b)", "relative_intensity": 0, "raman_active": true, "kinetic_energy": "O 93%"}, {"frequency_cm-1": 269, "symmetry": "A″ (∥ b)", "relative_intensity": 0, "raman_active": true, "kinetic_energy": "O 87%"}, {"frequency_cm-1": 270, "symmetry": "A′ (⊥ b)", "relative_intensity": 2, "raman_active": true, "kinetic_energy": "O 82%"}, {"frequency_cm-1": 279, "symmetry": "A′ (⊥ b)", "relative_intensity": 5, "raman_active": true, "kinetic_energy": "O 77%, Ti 19%"}, {"frequency_cm-1": 280, "symmetry": "A′ (⊥ b)", "relative_intensity": 19, "raman_active": true, "kinetic_energy": "O 80%"}, {"frequency_cm-1": 281, "symmetry": "A′ (⊥ b)", "relative_intensity": 7, "raman_active": true, "kinetic_energy": "O 57%, Nb 25%, Ti 19%"}, {"frequency_cm-1": 282, "symmetry": "A″ (∥ b)", "relative_intensity": 0, "raman_active": true, "kinetic_energy": "O 98%"}, {"frequency_cm-1": 290, "symmetry": "A′ (⊥ b)", "relative_intensity": 2, "raman_active": true, "kinetic_energy": "Nb 56%, O 40%"}, {"frequency_cm-1": 297, "symmetry": "A′ (⊥ b)", "relative_intensity": 3, "raman_active": true, "kinetic_energy": "O 58%, Nb 33%"}, {"frequency_cm-1": 302, "symmetry": "A′ (⊥ b)", "relative_intensity": 2, "raman_active": true, "kinetic_energy": "O 72%, Nb 21%"}, {"frequency_cm-1": 302, "symmetry": "A″ (∥ b)", "relative_intensity": 7, "raman_active": true, "kinetic_energy": "O 94%"}, {"frequency_cm-1": 311, "symmetry": "A′ (⊥ b)", "relative_intensity": 16, "raman_active": true, "kinetic_energy": "O 80%"}, {"frequency_cm-1": 316, "symmetry": "A′ (⊥ b)", "relative_intensity": 3, "raman_active": true, "kinetic_energy": "O 63%, Ti 31%"}, {"frequency_cm-1": 325, "symmetry": "A′ (⊥ b)", "relative_intensity": 2, "raman_active": true, "kinetic_energy": "O 73%, Nb 19%"}, {"frequency_cm-1": 332, "symmetry": "A′ (⊥ b)", "relative_intensity": 0, "raman_active": true, "kinetic_energy": "O 59%, Ti 25%, Nb 16%"}, {"frequency_cm-1": 338, "symmetry": "A′ (⊥ b)", "relative_intensity": 1, "raman_active": true, "kinetic_energy": "O 69%, Nb 20%"}, {"frequency_cm-1": 345, "symmetry": "A′ (⊥ b)", "relative_intensity": 2, "raman_active": true, "kinetic_energy": "O 61%, Ti 27%"}, {"frequency_cm-1": 358, "symmetry": "A′ (⊥ b)", "relative_intensity": 0, "raman_active": true, "kinetic_energy": "O 80%"}, {"frequency_cm-1": 365, "symmetry": "A′ (⊥ b)", "relative_intensity": 2, "raman_active": true, "kinetic_energy": "O 81%"}, {"frequency_cm-1": 382, "symmetry": "A″ (∥ b)", "relative_intensity": 20, "raman_active": true, "kinetic_energy": "O 95%", "motion": "stretches Ti–O"}, {"frequency_cm-1": 384, "symmetry": "A′ (⊥ b)", "relative_intensity": 2, "raman_active": true, "kinetic_energy": "O 63%, Ti 21%, Nb 17%"}, {"frequency_cm-1": 391, "symmetry": "A′ (⊥ b)", "relative_intensity": 1, "raman_active": true, "kinetic_energy": "O 80%"}, {"frequency_cm-1": 409, "symmetry": "A′ (⊥ b)", "relative_intensity": 2, "raman_active": true, "kinetic_energy": "O 65%, Nb 27%"}, {"frequency_cm-1": 423, "symmetry": "A′ (⊥ b)", "relative_intensity": 6, "raman_active": true, "kinetic_energy": "O 79%"}, {"frequency_cm-1": 435, "symmetry": "A′ (⊥ b)", "relative_intensity": 1, "raman_active": true, "kinetic_energy": "O 70%, Ti 15%"}, {"frequency_cm-1": 443, "symmetry": "A″ (∥ b)", "relative_intensity": 43, "raman_active": true, "kinetic_energy": "O 91%", "motion": "stretches Ti–O and Nb–O"}, {"frequency_cm-1": 448, "symmetry": "A′ (⊥ b)", "relative_intensity": 2, "raman_active": true, "kinetic_energy": "O 81%"}, {"frequency_cm-1": 461, "symmetry": "A′ (⊥ b)", "relative_intensity": 5, "raman_active": true, "kinetic_energy": "O 82%"}, {"frequency_cm-1": 470, "symmetry": "A″ (∥ b)", "relative_intensity": 24, "raman_active": true, "kinetic_energy": "O 100%", "motion": "stretches Nb–O"}, {"frequency_cm-1": 480, "symmetry": "A′ (⊥ b)", "relative_intensity": 0, "raman_active": true, "kinetic_energy": "O 87%"}, {"frequency_cm-1": 481, "symmetry": "A′ (⊥ b)", "relative_intensity": 2, "raman_active": true, "kinetic_energy": "O 74%"}, {"frequency_cm-1": 488, "symmetry": "A″ (∥ b)", "relative_intensity": 66, "raman_active": true, "kinetic_energy": "O 95%", "motion": "stretches Nb–O"}, {"frequency_cm-1": 495, "symmetry": "A′ (⊥ b)", "relative_intensity": 2, "raman_active": true, "kinetic_energy": "O 79%"}, {"frequency_cm-1": 504, "symmetry": "A″ (∥ b)", "relative_intensity": 7, "raman_active": true, "kinetic_energy": "O 98%", "motion": "stretches Nb–O and Ti–O"}, {"frequency_cm-1": 509, "symmetry": "A′ (⊥ b)", "relative_intensity": 24, "raman_active": true, "kinetic_energy": "O 72%"}, {"frequency_cm-1": 524, "symmetry": "A′ (⊥ b)", "relative_intensity": 19, "raman_active": true, "kinetic_energy": "O 45%, Ti 29%, Nb 25%"}, {"frequency_cm-1": 536, "symmetry": "A″ (∥ b)", "relative_intensity": 0, "raman_active": true, "kinetic_energy": "O 98%", "motion": "stretches Nb–O"}, {"frequency_cm-1": 597, "symmetry": "A′ (⊥ b)", "relative_intensity": 10, "raman_active": true, "kinetic_energy": "O 80%", "motion": "stretches Ti–O"}, {"frequency_cm-1": 606, "symmetry": "A″ (∥ b)", "relative_intensity": 3, "raman_active": true, "kinetic_energy": "O 99%", "motion": "stretches Ti–O and Nb–O"}, {"frequency_cm-1": 619, "symmetry": "A′ (⊥ b)", "relative_intensity": 4, "raman_active": true, "kinetic_energy": "O 85%", "motion": "stretches Nb–O"}, {"frequency_cm-1": 625, "symmetry": "A″ (∥ b)", "relative_intensity": 6, "raman_active": true, "kinetic_energy": "O 99%", "motion": "stretches Nb–O and Ti–O"}, {"frequency_cm-1": 634, "symmetry": "A″ (∥ b)", "relative_intensity": 0, "raman_active": true, "kinetic_energy": "O 99%", "motion": "stretches Nb–O"}, {"frequency_cm-1": 649, "symmetry": "A′ (⊥ b)", "relative_intensity": 2, "raman_active": true, "kinetic_energy": "O 82%", "motion": "stretches Nb–O"}, {"frequency_cm-1": 692, "symmetry": "A′ (⊥ b)", "relative_intensity": 9, "raman_active": true, "kinetic_energy": "O 86%", "motion": "stretches Nb–O"}, {"frequency_cm-1": 721, "symmetry": "A′ (⊥ b)", "relative_intensity": 94, "raman_active": true, "kinetic_energy": "O 94%", "motion": "stretches Nb–O"}, {"frequency_cm-1": 767, "symmetry": "A′ (⊥ b)", "relative_intensity": 100, "raman_active": true, "kinetic_energy": "O 94%", "motion": "stretches Nb–O"}, {"frequency_cm-1": 795, "symmetry": "A′ (⊥ b)", "relative_intensity": 15, "raman_active": true, "kinetic_energy": "O 93%", "motion": "stretches Nb–O"}, {"frequency_cm-1": 855, "symmetry": "A′ (⊥ b)", "relative_intensity": 1, "raman_active": true, "kinetic_energy": "O 95%", "motion": "stretches Nb–O"}, {"frequency_cm-1": 910, "symmetry": "A′ (⊥ b)", "relative_intensity": 10, "raman_active": true, "kinetic_energy": "O 94%", "motion": "stretches Nb–O"}, {"frequency_cm-1": 960, "symmetry": "A′ (⊥ b)", "relative_intensity": 3, "raman_active": true, "kinetic_energy": "O 90%", "motion": "stretches Nb–O and Ti–O"}, {"frequency_cm-1": 989, "symmetry": "A′ (⊥ b)", "relative_intensity": 0, "raman_active": true, "kinetic_energy": "O 90%", "motion": "stretches Nb–O"}, {"frequency_cm-1": 1037, "symmetry": "A′ (⊥ b)", "relative_intensity": 0, "raman_active": true, "kinetic_energy": "O 92%", "motion": "stretches Nb–O"}]}}, "structure": {"cell": {"a": 20.558, "b": 3.809, "c": 11.908, "beta": 120.61}, "sites": [["Ti", "2a", 0, 0, 0], ["Ti", "2a", 0.2161, 0, 0.728], ["Ti", "2a", 0.5937, 0, 0.725], ["Nb", "2a", 0.1106, 0, 0.3647], ["Nb", "2a", 0.1772, 0, 0.9891], ["Nb", "2a", 0.2931, 0, 0.3643], ["Nb", "2a", 0.3684, 0, 0.9897], ["Nb", "2a", 0.4126, 0, 0.7351], ["Nb", "2a", 0.4772, 0, 0.3646], ["O", "2a", 0.0013, 0, 0.3614], ["O", "2a", 0.0431, 0, 0.1683], ["O", "2a", 0.0839, 0, 0.9817], ["O", "2a", 0.1198, 0, 0.7646], ["O", "2a", 0.1669, 0, 0.5494], ["O", "2a", 0.193, 0, 0.3443], ["O", "2a", 0.2432, 0, 0.163], ["O", "2a", 0.2675, 0, 0.9433], ["O", "2a", 0.3165, 0, 0.7797], ["O", "2a", 0.3437, 0, 0.5578], ["O", "2a", 0.3922, 0, 0.3744], ["O", "2a", 0.4184, 0, 0.17], ["O", "2a", 0.4667, 0, 0.9569], ["O", "2a", 0.5035, 0, 0.7405], ["O", "2a", 0.5424, 0, 0.5525], ["O", "2a", 0.5832, 0, 0.3574], ["O", "2a", 0.6654, 0, 0.9398], ["O", "2a", 0.6946, 0, 0.7358], ["O", "2a", 0.7924, 0, 0.356], ["O", "2a", 0.8907, 0, 0.9834], ["O", "2a", 0.9214, 0, 0.7829]], "relaxed_in": "r²SCAN", "starting_structure": "a calculated one from the Materials Project"}, "ground_state": {"method": "r²SCAN", "program": "dft", "energy_above_hull_meV_per_atom": 9, "magnetic_order": "none"}, "notes_on_the_results": {"notes": ["The second strongest line, at 721 cm⁻¹, is 94% as strong as the strongest, so a small error could make them change places. No line or strength counts as a value, since the structure is unstable.", "The Born charges, as means over directions and each element's atoms, are 5.81 for Ti, 7.72 for Nb and −3.03 for O. A line's dipole needn't follow from the mean Born charges, since their principal values run from 4.40 to 6.93 for Ti, from 5.59 to 10.87 for Nb and from −8.52 to −0.92 for O.", "An imaginary frequency means that in r²SCAN the crystal would distort along that vibration. Moving the atoms along the vibration at 133i cm⁻¹ would lower the space group to P1."]}, "run_times": {"this_property": ["r²SCAN DFPT Γ-point phonons, permittivity and Born charges with their ground state (30 atoms, 40 k-points, further k-points of its own for the field's response): 2.7 min on 16 vCPUs (AMD EPYC)."]}}